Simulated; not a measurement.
{"formula": "MgHg3S4", "space_group": "P-43m", "property": "point defect", "of": {"defect": "Li on Hg's site"}, "method": {"name": "HSE06 supercell at one k-point, with the atoms held where r²SCAN+rVV10 left them after a search in PBEsol, and corrected for its size", "program": "VASP 6.6.1, with our DFT code for the band gap and the permittivities, and pydefect 0.10.1 for the correction"}, "notes": ["Charges from +1 to −1 were calculated, in a supercell of 48 atoms whose images lie 10.1 Å apart. There, at one mean-value k-point, away from Γ, VASP relaxed ten defect structures with PBEsol, and then, with r²SCAN+rVV10, the best at each charge that the defect held. A relaxation stops, often at its first step in the second functional, once it is predicted to gain under 4 meV more in the first or 8 meV in the second, and that gain is counted. One that runs out of steps may have up to 50 meV left. The size correction (after Kumagai and Oba) uses a static permittivity of 16.6.", "This Li has no valence electron left to give once the defect's charge is −1, so at +1 the further holes are on the host's atoms. Only the nearest neighbours are listed, so longer bonds may be left out.", "The remaining notes are on the crystal's structure and ground state.", "Without spin–orbit coupling, a narrow gap in r²SCAN+rVV10 of a compound of Sb, Te, Hg or Tl can be too wide as well as too narrow."], "values": {"host_band_gap_eV": 1.37, "stable_charges": [1, -1], "transition_levels": [{"charges": "+1/-1", "above_valence_band_eV": 0.47, "below_conduction_band_eV": 0.9}]}, "structure": {"cell": {"a": 5.83}, "sites": [["Mg", "1a", 0, 0, 0], ["Hg", "3c", 0, 0.5, 0.5], ["S", "4e", 0.2422, 0.2422, 0.2422]], "relaxed_in": "r²SCAN+rVV10", "starting_structure": "a calculated one from the Alexandria database"}, "ground_state": {"method": "r²SCAN+rVV10", "program": "our DFT code", "energy_above_hull_meV_per_atom": 54, "magnetic_order": "none"}, "notes_on_the_results": {"notes": ["VASP then ran HSE06 on two of the defect's structures and on the perfect cell, with the atoms held. Those are the states that were stable in r²SCAN or might become so, and the hybrid hasn't tested any other charge. The valence-band top is the perfect cell's highest level, moved by r²SCAN's step from its k-point to the true top, and the gap of 1.4 eV is HSE06's by our DFT code. These values leave out spin–orbit coupling, which narrows the ground state's gap by 0.03 eV.", "As the Fermi level rises through the gap, the defect's charge goes from +1 to −1. (+1/−1) lies 0.47 eV above the valence-band top and 0.90 eV below the conduction-band bottom. It takes more than one electron at once (negative U), and there the charge 0 lies 0.42 eV higher by a hydrogen-like estimate.", "Counting from the valence-band top, the study from r²SCAN+rVV10's energies, in the same gap, has (+1/−1) at 0.30 eV.", "At a charge of −1, it has 4 S at 2.43 Å, where Hg had 4 S at 2.55 Å. At a charge of +1, it has 4 S at 2.31 to 2.43 Å, where Hg had 4 S at 2.55 Å, and lies 0.4 Å off the site, and 2 S atoms have moved 1.0 to 1.1 Å off their sites, and two S have formed a bond of 2.11 Å."], "on_the_method": {"known_error": "Only two deep acceptors' levels were checked, which were 0.06 and 0.13 eV deeper than measured."}}, "run_times": {"this_property": ["Our DFT code, r²SCAN single point, 2 runs (8 atoms): 7 s (54 k-points) and 13 s (256 k-points) on 4 vCPUs (Intel Xeon).", "Our DFT code, r²SCAN single point with band energies, 2 runs (8 atoms, 108 k-points): 5 s (bands at 3 k-points) and 9 s (bands at 51 k-points) on 4 vCPUs.", "Our DFT code, HSE06 single point (8 atoms, 5×5×5 k-mesh): 22 s on 16 vCPUs (AMD EPYC).", "Our DFT code, r²SCAN single point with band energies (8 atoms, 5×5×5 k-mesh, bands at 4 k-points): 6 s on 4 vCPUs (AMD EPYC).", "Our DFT code, r²SCAN DFPT Γ-point phonons, permittivity and Born charges with their ground state (8 atoms, 108 k-points, 9×9×9 k-mesh for the density and further k-points of its own for the field's response): 50 s on 16 vCPUs (AMD EPYC).", "pydefect, finite-size charge corrections, 14 runs: 2 to 3 s each on 4 vCPUs, summing to 34 s.", "Its runs, timed or not, include those on the perfect crystal, and the semilocal search for the defect's structures."]}}